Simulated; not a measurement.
{"material": "CaMg₂ on β-Ga₂O₃(100)", "family": "contacts to zinc oxide and gallium oxide", "design": {"semiconductor": "beta-Ga2O3", "face": "(100)", "contact": "CaMg2"}, "name": "CaMg₂ on β-Ga₂O₃(100)", "semiconductor": "beta-Ga2O3", "semiconductor_face": "(100)", "contact": "CaMg2", "contact_structure": "relaxed from COD 4313238", "contact_space_group": "P6_3/mmc", "spin": "none, so any magnetic order is left out", "terminating_element": null, "segregated_element": null, "method": "Periodic cells of alternating semiconductor and contact, each with two interfaces and its own orientation of the contact, which takes the strain. The learned potential PET-MAD chose each cell's endings and arrangement. The DFT code then relaxed all but the semiconductor's middle in r²SCAN (PAW, 480 eV). A barrier joins r²SCAN's Fermi level to the bulk's HSE06 band edges through the electrostatic potential in that middle. It and the interface energy are means of the cell's two interfaces. The interface energy is against the bulk semiconductor and the strained contact, whose strain energy is the learned potential's, at the chemical potentials given, which are in the middle of any range that is left free, and against the pure element for any added atoms. That with no reservoir has each cell at the potentials that favour it least, of those that the two crystals allow. A relaxation has settled once its forces are under 0.12 eV/Å and the next step promises under 0.03 eV, or once they are under 0.35 eV/Å and two steps have gained under 0.03 eV.", "check_against_measurements": {"summary": "This method failed its comparison with measurements on such contacts. Against published electron barriers of 28 contacts on ZnO and β-Ga₂O₃, it was 0.57 eV off (root mean square), and 0.28 eV too low on average. The difference between two contacts was 0.75 eV off, which is worse than the 0.25 eV of predicting none, as it makes barriers vary with the metal far more than measured ones do. Compounds and interface energies are unchecked. That comparison came before the search was made to favour stoichiometric faces, and a rerun of most of its cases was still worse than predicting none. The calculated gaps of ZnO and β-Ga₂O₃ are only 2.50 and 4.19 eV, against a measured 3.35 (as quoted in Allen's thesis, University of Canterbury, 2008) and 4.88 (as quoted by Mock et al., Physical Review B 96, 245205, 2017), so hole barriers are probably too low. So these values are this method's, and aren't known to be a real contact's.", "properties": {}}, "notes": ["every interface is clean and at 0 K; the search lets the outer 3 to 4 Å of each crystal mix, which for a reactive metal can take up most or all of the contact, as that may be only 11 Å thick", "the search is short and can miss the lowest arrangement, and the barriers have no image lowering or band bending", "the k-mesh is shifted to leave out the zone's centre, so states at a band's very edge aren't sampled; a negative barrier means that the Fermi level lies in the band, and its size is rough", "in choosing the cells, any more or less O than a stoichiometric face has was priced at whichever end of the semiconductor's range of chemical potentials favours it least"], "caution": "Some of these results are doubtful; see the notes after them.", "electron_barrier_eV": 0.05, "hole_barrier_eV": 4.13, "hse06_band_gap_eV": 4.19, "interface_energy_J_per_m2": -3.73, "interface_energy_with_no_reservoir_J_per_m2": -2.67, "values_are": "means over the cells", "cells_without_a_result": 0, "barrier_standard_error_eV": 0.22, "barrier_standard_error_is": "from the difference between a cell's two interfaces", "chemical_potentials_against_the_elements_eV": {"Ga": -2.61, "O": -1.74, "Ca": -0.2, "Mg": -0.1}, "cells": [{"contact_face": "(10-11)", "contact_strains_percent": [1.4, -2.4], "area_angstrom2": 70.6, "formula": "Ca14Ga71Mg29O112", "electron_barrier_eV": -0.01, "hole_barrier_eV": 4.2, "interface_energy_J_per_m2": -3.92, "rough_electron_barriers_at_the_semiconductors_upper_and_lower_faces_from_the_field_in_its_middle_eV": [0.08, -0.1], "k_mesh": [4, 2, 1], "largest_force_eV_per_angstrom": 0.093, "relaxation_settled": true, "thickest_mixed_layer_angstrom": 3.6, "contact_atoms": 43, "contact_atoms_over_3.6_angstrom_from_the_semiconductors": 14, "structure_from_the_learned_potential": {"lattice_angstrom": [[-6.077, 0.0, 0.0], [-3.038, -11.616, 0.0], [-1.369, 2.837, 42.918]], "species": ["Ca", "Mg", "Mg", "Ga", "Ca", "O", "Mg", "Ga", "Ca", "O", "Mg", "O", "O", "Ca", "Mg", "Mg", "Mg", "Ga", "Mg", "O", "O", "O", "O", "O", "O", "O", "O", "O", "O", "O", "O", "Ga", "Ga", "Ga", "Ga", "Ga", "Ga", "Ga", "Ga", "O", "O", "O", "O", "O", "O", "O", "O", "Ga", "Ga", "Ga", "Ga", "Ga", "Ga", "Ga", "Ga", "O", "O", "O", "O", "O", "O", "O", "O", "O", "O", "O", "O", "O", "O", "O", "O", "Ga", "Ga", "Ga", "Ga", "Ga", "Ga", "Ga", "Ga", "O", "O", "O", "O", "O", "O", "O", "O", "Ga", "Ga", "Ga", "Ga", "Ga", "Ga", "Ga", "Ga", "O", "O", "O", "O", "O", "O", "O", "O", "O", "O", "O", "O", "O", "O", "O", "O", "Ga", "Ga", "Ga", "Ga", "Ga", "Ga", "Ga", "Ga", "O", "O", "O", "O", "O", "O", "O", "O", "Ga", "Ga", "Ga", "Ga", "Ga", "Ga", "Ga", "Ga", "O", "O", "O", "O", "O", "O", "O", "O", "O", "O", "O", "O", "O", "O", "O", "O", "Ga", "Ga", "Ga", "Ga", "Ga", "Ga", "Ga", "Ga", "O", "O", "O", "O", "O", "O", "O", "O", "Ga", "Ga", "Ga", "Ga", "Ga", "Ga", "Ga", "Ga", "O", "O", "O", "O", "O", "O", "O", "O", "O", "O", "O", "O", "Mg", "Mg", "Mg", "Mg", "Mg", "O", "O", "Ga", "O", "Ca", "Ca", "O", "Ga", "Ga", "Ca", "Mg", "Ga", "Mg", "Ca", "Mg", "Ca", "Mg", "Mg", "Mg", "Mg", "Mg", "Ca", "Ca", "Mg", "Mg", "Mg", "Ca", "Ca", "Mg", "Mg", "Mg", "Mg", "Mg", "Ca"], "cartesian_positions_angstrom": [[-6.344, -9.915, -17.021], [-3.356, -2.511, -16.854], [-3.894, -5.556, -16.854], [-6.377, -6.761, -16.362], [-5.947, -0.273, -15.914], [-7.89, -10.01, -15.511], [-2.722, -8.27, -15.589], [-1.873, -5.078, -15.312], [-4.414, -4.302, -13.614], [-6.003, -0.199, -13.63], [-7.456, -10.211, -13.537], [-3.041, -8.302, -13.553], [-6.064, -11.652, -13.405], [-4.442, -10.183, -13.259], [-1.536, -1.423, -13.049], [-4.695, -7.303, -13.063], [-7.471, -7.198, -13.108], [-1.229, -4.413, -13.03], [-4.477, -1.33, -12.992], [-6.123, -2.888, -12.905], [-6.14, -8.691, -12.927], [-3.016, -2.761, -12.845], [-5.951, -5.841, -12.971], [-7.698, -10.01, -11.128], [-1.503, -4.258, -11.077], [-4.52, -9.996, -10.99], [-4.484, -7.404, -11.039], [-7.671, -7.382, -11.05], [-4.513, -4.189, -11.038], [-1.474, -1.54, -10.987], [-4.578, -1.512, -10.99], [-6.119, -8.758, -10.91], [-3.034, -2.884, -10.894], [-6.02, -2.873, -10.857], [-3.04, -8.693, -10.689], [-4.55, -5.769, -10.07], [-7.616, -11.547, -10.021], [-1.514, -5.818, -10.006], [-4.557, -11.601, -9.978], [-6.059, -5.787, -9.041], [-3.042, -5.777, -9.024], [-6.096, -11.515, -9.018], [-3.036, -11.518, -8.986], [-6.101, -8.71, -8.978], [-3.016, -2.905, -8.975], [-6.066, -2.929, -8.955], [-3.038, -8.71, -8.843], [-4.535, -2.889, -7.898], [-1.509, -2.889, -7.887], [-4.602, -8.689, -7.846], [-7.572, -8.688, -7.818], [-6.071, -5.846, -7.043], [-3.042, -5.866, -7.044], [-3.041, -0.064, -7.034], [-6.074, -0.066, -7.032], [-4.552, -1.274, -7.048], [-1.519, -1.264, -7.059], [-7.583, -7.058, -7.023], [-4.57, -7.071, -7.02], [-4.549, -4.464, -6.926], [-1.514, -4.466, -6.924], [-4.576, -10.275, -6.907], [-7.584, -10.279, -6.895], [-3.04, -11.468, -5.081], [-6.076, -11.47, -5.075], [-6.074, -5.652, -5.076], [-3.038, -5.658, -5.082], [-3.038, -8.846, -4.931], [-6.076, -8.846, -4.931], [-6.076, -3.038, -4.931], [-3.038, -3.038, -4.931], [-7.596, -10.055, -4.864], [-4.557, -10.055, -4.864], [-4.557, -4.247, -4.864], [-1.519, -4.247, -4.864], [-6.076, -1.428, -4.054], [-3.038, -1.428, -4.054], [-6.076, -7.236, -4.054], [-3.038, -7.236, -4.054], [-4.557, -1.385, -3.02], [-1.519, -1.385, -3.02], [-4.557, -7.193, -3.02], [-7.596, -7.193, -3.02], [-7.596, -10.19, -2.931], [-4.557, -10.19, -2.931], [-4.557, -4.382, -2.931], [-1.519, -4.382, -2.931], [-6.076, -10.147, -1.897], [-3.038, -10.147, -1.897], [-3.038, -4.339, -1.897], [-6.076, -4.339, -1.897], [-4.557, -1.52, -1.087], [-1.519, -1.52, -1.087], [-4.557, -7.328, -1.087], [-7.596, -7.328, -1.087], [-3.038, -2.729, -1.02], [-6.076, -2.729, -1.02], [-3.038, -8.537, -1.02], [-6.076, -8.537, -1.02], [-3.038, -0.118, -0.913], [-6.076, -0.118, -0.913], [-3.038, -5.926, -0.913], [-6.076, -5.926, -0.913], [-4.557, -1.303, 0.913], [-1.519, -1.303, 0.913], [-4.557, -7.111, 0.913], [-7.596, -7.111, 0.913], [-7.596, -10.308, 1.02], [-4.557, -10.308, 1.02], [-4.557, -4.5, 1.02], [-1.519, -4.5, 1.02], [-6.076, -11.517, 1.087], [-3.038, -11.517, 1.087], [-3.038, -5.709, 1.087], [-6.076, -5.709, 1.087], [-4.557, -2.89, 1.897], [-1.519, -2.89, 1.897], [-4.557, -8.698, 1.897], [-7.596, -8.698, 1.897], [-3.038, -2.847, 2.931], [-6.076, -2.847, 2.931], [-3.038, -8.655, 2.931], [-6.076, -8.655, 2.931], [-3.038, -0.036, 3.02], [-6.076, -0.036, 3.02], [-3.038, -5.844, 3.02], [-6.076, -5.844, 3.02], [-4.557, -11.61, 4.054], [-7.596, -11.61, 4.054], [-1.519, -5.802, 4.054], [-4.557, -5.802, 4.054], [-3.038, -2.982, 4.864], [-6.076, -2.982, 4.864], [-3.038, -8.79, 4.864], [-6.076, -8.79, 4.864], [-1.519, -4.192, 4.931], [-4.557, -4.192, 4.931], [-7.596, -10.0, 4.931], [-4.557, -10.0, 4.931], [-1.519, -1.569, 5.067], [-4.557, -1.568, 5.066], [-7.597, -7.382, 5.073], [-4.556, -7.382, 5.072], [-6.075, -2.759, 6.885], [-3.041, -2.758, 6.891], [-6.074, -8.574, 6.915], [-3.038, -8.573, 6.918], [-6.077, -5.967, 7.007], [-3.041, -5.964, 7.017], [-6.077, -0.133, 7.033], [-3.037, -0.138, 7.038], [-1.518, -1.342, 7.019], [-4.56, -1.341, 7.02], [-4.558, -7.177, 7.041], [-7.598, -7.176, 7.041], [-6.078, -4.345, 7.831], [-3.041, -4.34, 7.844], [-6.071, -10.142, 7.907], [-3.035, -10.141, 7.912], [-1.516, -4.32, 8.906], [-4.567, -4.325, 8.917], [-7.589, -10.127, 8.98], [-1.512, -1.503, 8.964], [-4.555, -10.111, 8.985], [-4.566, -1.506, 8.97], [-7.596, -7.283, 9.009], [-4.558, -7.274, 9.014], [-3.038, -1.429, 9.95], [-6.078, -1.416, 9.969], [-6.076, -7.288, 10.023], [-3.038, -7.278, 10.02], [-1.527, -4.346, 10.801], [-4.562, -4.354, 10.808], [-7.585, -10.126, 10.918], [-4.558, -10.115, 10.929], [-3.044, -11.489, 10.973], [-3.036, -3.02, 10.949], [-6.062, -11.515, 10.99], [-6.103, -5.669, 10.98], [-3.019, -5.676, 11.01], [-6.098, -2.979, 11.047], [-3.021, -8.807, 11.077], [-6.085, -8.81, 11.094], [-4.593, -4.291, 12.826], [-1.494, -4.28, 12.878], [-7.592, -10.301, 12.92], [-4.539, -10.316, 12.939], [-6.071, -0.07, 12.988], [-3.054, -2.889, 12.966], [-3.025, -0.062, 13.029], [-6.061, -5.801, 13.023], [-3.089, -5.774, 13.057], [-4.618, -1.524, 13.128], [-4.568, -7.061, 13.32], [-6.082, -2.916, 13.087], [-1.478, -1.572, 13.425], [-3.04, -8.666, 13.492], [-6.044, -8.701, 13.627], [-7.599, -6.877, 13.883], [-4.625, -1.932, 15.213], [-6.724, -11.132, 15.759], [-1.628, -1.899, 15.749], [-7.713, -6.388, 15.818], [-4.341, -7.479, 16.481], [-8.108, -9.153, 16.976], [-4.698, -4.32, 16.946], [-5.205, -0.535, 17.518], [-4.976, -10.257, 18.056], [-6.231, -7.144, 18.606], [-3.175, -7.14, 18.927], [-1.692, -4.472, 18.845], [-3.309, -1.825, 19.421], [-6.37, -1.9, 19.656], [-7.905, -10.184, 20.37], [-4.815, -4.814, 20.916], [-4.837, -8.49, 21.173], [-4.87, -11.587, 21.575], [-1.869, -3.129, 21.842], [-1.752, -6.814, 22.047], [-4.87, -1.42, 22.787], [-3.24, -9.792, 23.674], [-6.304, -9.763, 23.757], [-4.756, -7.045, 23.9], [-6.41, -4.442, 24.11], [-3.349, -4.364, 24.22], [-1.852, -1.122, 25.044]]}, "structure_relaxed_in_r2scan": {"lattice_angstrom": [[-6.077, 0.0, 0.0], [-3.038, -11.616, 0.0], [-1.449, 2.578, 42.927]], "species": ["Ca", "Mg", "Mg", "Ga", "Ca", "O", "Mg", "Ga", "Ca", "O", "Mg", "O", "O", "Ca", "Mg", "Mg", "Mg", "Ga", "Mg", "O", "O", "O", "O", "O", "O", "O", "O", "O", "O", "O", "O", "Ga", "Ga", "Ga", "Ga", "Ga", "Ga", "Ga", "Ga", "O", "O", "O", "O", "O", "O", "O", "O", "Ga", "Ga", "Ga", "Ga", "Ga", "Ga", "Ga", "Ga", "O", "O", "O", "O", "O", "O", "O", "O", "O", "O", "O", "O", "O", "O", "O", "O", "Ga", "Ga", "Ga", "Ga", "Ga", "Ga", "Ga", "Ga", "O", "O", "O", "O", "O", "O", "O", "O", "Ga", "Ga", "Ga", "Ga", "Ga", "Ga", "Ga", "Ga", "O", "O", "O", "O", "O", "O", "O", "O", "O", "O", "O", "O", "O", "O", "O", "O", "Ga", "Ga", "Ga", "Ga", "Ga", "Ga", "Ga", "Ga", "O", "O", "O", "O", "O", "O", "O", "O", "Ga", "Ga", "Ga", "Ga", "Ga", "Ga", "Ga", "Ga", "O", "O", "O", "O", "O", "O", "O", "O", "O", "O", "O", "O", "O", "O", "O", "O", "Ga", "Ga", "Ga", "Ga", "Ga", "Ga", "Ga", "Ga", "O", "O", "O", "O", "O", "O", "O", "O", "Ga", "Ga", "Ga", "Ga", "Ga", "Ga", "Ga", "Ga", "O", "O", "O", "O", "O", "O", "O", "O", "O", "O", "O", "O", "Mg", "Mg", "Mg", "Mg", "Mg", "O", "O", "Ga", "O", "Ca", "Ca", "O", "Ga", "Ga", "Ca", "Mg", "Ga", "Mg", "Ca", "Mg", "Ca", "Mg", "Mg", "Mg", "Mg", "Mg", "Ca", "Ca", "Mg", "Mg", "Mg", "Ca", "Ca", "Mg", "Mg", "Mg", "Mg", "Mg", "Ca"], "cartesian_positions_angstrom": [[-6.395, -9.677, -16.817], [-3.421, -2.132, -16.817], [-3.671, -5.092, -16.866], [-5.729, -6.727, -16.068], [-5.962, -0.075, -15.834], [-8.034, -9.763, -15.352], [-3.01, -8.114, -15.757], [-1.78, -5.619, -15.23], [-4.393, -4.335, -13.66], [-6.096, -0.206, -13.593], [-7.589, -10.142, -13.361], [-3.007, -8.537, -12.864], [-6.186, -11.654, -13.384], [-4.568, -10.193, -13.316], [-1.604, -1.435, -13.038], [-4.664, -7.319, -12.965], [-7.472, -7.231, -12.969], [-1.209, -4.468, -13.065], [-4.561, -1.354, -12.981], [-6.143, -2.907, -12.863], [-6.143, -8.679, -12.818], [-3.063, -2.773, -12.815], [-5.906, -5.827, -12.84], [-7.636, -10.053, -11.025], [-1.512, -4.249, -11.026], [-4.552, -10.044, -10.958], [-4.538, -7.401, -10.911], [-7.608, -7.376, -10.913], [-4.525, -4.18, -10.942], [-1.503, -1.553, -10.953], [-4.603, -1.53, -10.949], [-6.098, -8.764, -10.85], [-3.049, -2.897, -10.887], [-6.046, -2.9, -10.854], [-3.034, -8.712, -10.861], [-4.566, -5.774, -10.02], [-7.617, -11.575, -9.975], [-1.516, -5.798, -9.964], [-4.565, -11.606, -9.963], [-6.069, -5.754, -8.961], [-3.047, -5.75, -8.965], [-6.093, -11.568, -8.956], [-3.048, -11.571, -8.937], [-6.087, -8.737, -8.91], [-3.023, -2.891, -8.926], [-6.081, -2.913, -8.911], [-3.034, -8.735, -8.902], [-4.548, -2.889, -7.884], [-1.519, -2.883, -7.863], [-4.559, -8.698, -7.874], [-7.6, -8.696, -7.856], [-6.073, -5.877, -7.032], [-3.043, -5.878, -7.036], [-3.044, -0.074, -7.024], [-6.079, -0.077, -7.018], [-4.558, -1.291, -6.97], [-1.524, -1.283, -6.961], [-7.595, -7.085, -6.975], [-4.56, -7.094, -6.975], [-4.555, -4.466, -6.874], [-1.52, -4.467, -6.872], [-4.564, -10.277, -6.868], [-7.597, -10.28, -6.863], [-3.039, -11.458, -5.036], [-6.078, -11.458, -5.036], [-6.075, -5.65, -5.041], [-3.039, -5.652, -5.042], [-3.038, -8.846, -4.931], [-6.076, -8.846, -4.931], [-6.076, -3.038, -4.931], [-3.038, -3.038, -4.931], [-7.596, -10.055, -4.864], [-4.557, -10.055, -4.864], [-4.557, -4.247, -4.864], [-1.519, -4.247, -4.864], [-6.076, -1.428, -4.054], [-3.038, -1.428, -4.054], [-6.076, -7.236, -4.054], [-3.038, -7.236, -4.054], [-4.557, -1.385, -3.02], [-1.519, -1.385, -3.02], [-4.557, -7.193, -3.02], [-7.596, -7.193, -3.02], [-7.596, -10.19, -2.931], [-4.557, -10.19, -2.931], [-4.557, -4.382, -2.931], [-1.519, -4.382, -2.931], [-6.076, -10.147, -1.897], [-3.038, -10.147, -1.897], [-3.038, -4.339, -1.897], [-6.076, -4.339, -1.897], [-4.557, -1.52, -1.087], [-1.519, -1.52, -1.087], [-4.557, -7.328, -1.087], [-7.596, -7.328, -1.087], [-3.038, -2.729, -1.02], [-6.076, -2.729, -1.02], [-3.038, -8.537, -1.02], [-6.076, -8.537, -1.02], [-3.038, -0.118, -0.913], [-6.076, -0.118, -0.913], [-3.038, -5.926, -0.913], [-6.076, -5.926, -0.913], [-4.557, -1.303, 0.913], [-1.519, -1.303, 0.913], [-4.557, -7.111, 0.913], [-7.596, -7.111, 0.913], [-7.596, -10.308, 1.02], [-4.557, -10.308, 1.02], [-4.557, -4.5, 1.02], [-1.519, -4.5, 1.02], [-6.076, -11.517, 1.087], [-3.038, -11.517, 1.087], [-3.038, -5.709, 1.087], [-6.076, -5.709, 1.087], [-4.557, -2.89, 1.897], [-1.519, -2.89, 1.897], [-4.557, -8.698, 1.897], [-7.596, -8.698, 1.897], [-3.038, -2.847, 2.931], [-6.076, -2.847, 2.931], [-3.038, -8.655, 2.931], [-6.076, -8.655, 2.931], [-3.038, -0.036, 3.02], [-6.076, -0.036, 3.02], [-3.038, -5.844, 3.02], [-6.076, -5.844, 3.02], [-4.557, -11.61, 4.054], [-7.596, -11.61, 4.054], [-1.519, -5.802, 4.054], [-4.557, -5.802, 4.054], [-3.038, -2.982, 4.864], [-6.076, -2.982, 4.864], [-3.038, -8.79, 4.864], [-6.076, -8.79, 4.864], [-1.519, -4.192, 4.931], [-4.557, -4.192, 4.931], [-7.596, -10.0, 4.931], [-4.557, -10.0, 4.931], [-1.518, -1.58, 5.028], [-4.558, -1.579, 5.028], [-7.594, -7.389, 5.039], [-4.558, -7.39, 5.037], [-6.075, -2.758, 6.856], [-3.043, -2.759, 6.852], [-6.075, -8.571, 6.881], [-3.039, -8.573, 6.877], [-6.076, -5.952, 6.968], [-3.042, -5.951, 6.954], [-6.076, -0.124, 6.953], [-3.037, -0.122, 6.95], [-1.52, -1.335, 7.0], [-4.556, -1.335, 7.002], [-4.556, -7.164, 7.036], [-7.598, -7.161, 7.037], [-6.076, -4.341, 7.852], [-3.047, -4.345, 7.843], [-6.072, -10.151, 7.887], [-3.036, -10.151, 7.887], [-1.528, -4.318, 8.876], [-4.557, -4.327, 8.902], [-7.593, -10.146, 8.929], [-1.526, -1.468, 8.908], [-4.553, -10.133, 8.933], [-4.553, -1.472, 8.914], [-7.604, -7.279, 8.967], [-4.548, -7.265, 8.974], [-3.038, -1.419, 9.929], [-6.08, -1.462, 9.921], [-6.076, -7.267, 9.982], [-3.038, -7.253, 10.021], [-1.508, -4.286, 10.816], [-4.592, -4.284, 10.85], [-7.602, -10.144, 10.895], [-4.54, -10.14, 10.906], [-3.04, -11.534, 10.924], [-3.037, -2.968, 10.952], [-6.062, -11.513, 10.957], [-6.114, -5.675, 10.949], [-3.003, -5.639, 10.959], [-6.097, -3.018, 10.89], [-3.025, -8.823, 11.006], [-6.08, -8.831, 10.977], [-4.575, -4.297, 12.812], [-1.535, -4.268, 12.856], [-7.614, -10.292, 12.836], [-4.528, -10.342, 12.871], [-6.051, -0.174, 12.948], [-3.12, -2.852, 12.993], [-3.034, -0.02, 13.038], [-6.006, -5.782, 12.981], [-3.066, -5.773, 13.019], [-4.47, -1.398, 13.38], [-4.528, -7.08, 13.211], [-6.353, -3.135, 13.792], [-1.523, -1.524, 13.569], [-3.058, -8.708, 13.582], [-6.071, -8.644, 13.358], [-7.58, -6.898, 13.75], [-4.613, -2.017, 15.278], [-6.143, -9.923, 16.131], [-1.674, -1.482, 15.946], [-7.426, -6.647, 15.738], [-4.848, -7.73, 16.582], [-8.497, -9.075, 17.047], [-4.778, -4.495, 16.973], [-4.712, -0.27, 17.325], [-4.836, -10.407, 18.646], [-6.448, -7.317, 18.794], [-3.42, -7.112, 18.931], [-1.814, -4.522, 18.961], [-3.304, -1.817, 19.584], [-6.32, -1.861, 19.469], [-7.897, -10.154, 20.464], [-4.854, -4.771, 20.961], [-4.886, -8.456, 21.364], [-4.838, -11.626, 21.804], [-1.804, -3.14, 21.959], [-1.805, -6.753, 22.098], [-4.844, -1.435, 22.891], [-3.261, -9.777, 23.742], [-6.315, -9.724, 24.0], [-4.75, -7.0, 24.026], [-6.319, -4.416, 24.238], [-3.229, -4.321, 24.482], [-1.918, -1.267, 25.406]]}}, {"contact_face": "(10-11)", "contact_strains_percent": [1.4, -2.4], "area_angstrom2": 70.6, "formula": "Ca13Ga72Mg23O113", "electron_barrier_eV": 0.11, "hole_barrier_eV": 4.07, "interface_energy_J_per_m2": -3.53, "rough_electron_barriers_at_the_semiconductors_upper_and_lower_faces_from_the_field_in_its_middle_eV": [0.54, -0.31], "k_mesh": [4, 2, 1], "largest_force_eV_per_angstrom": 0.068, "relaxation_settled": true, "thickest_mixed_layer_angstrom": 3.3, "contact_atoms": 36, "contact_atoms_over_3.6_angstrom_from_the_semiconductors": 7, "structure_from_the_learned_potential": {"lattice_angstrom": [[-6.077, 0.0, 0.0], [-3.038, -11.616, 0.0], [-1.502, 2.105, 40.915]], "species": ["Ca", "Mg", "Ga", "Mg", "O", "Mg", "Ga", "O", "O", "O", "O", "Mg", "Ca", "Ca", "Ca", "Mg", "O", "Ga", "Ga", "O", "O", "O", "O", "O", "O", "O", "O", "O", "O", "Ga", "O", "Ga", "Ga", "Ga", "Ga", "Ga", "Ga", "Ga", "O", "O", "O", "O", "O", "O", "O", "O", "Ga", "Ga", "Ga", "Ga", "Ga", "Ga", "Ga", "O", "Ga", "O", "O", "O", "O", "O", "O", "O", "O", "O", "O", "O", "O", "O", "O", "O", "Ga", "Ga", "Ga", "Ga", "Ga", "Ga", "Ga", "Ga", "O", "O", "O", "O", "O", "O", "O", "O", "Ga", "Ga", "Ga", "Ga", "Ga", "Ga", "Ga", "Ga", "O", "O", "O", "O", "O", "O", "O", "O", "O", "O", "O", "O", "O", "O", "O", "O", "Ga", "Ga", "Ga", "Ga", "Ga", "Ga", "Ga", "Ga", "O", "O", "O", "O", "O", "O", "O", "O", "Ga", "Ga", "Ga", "Ga", "Ga", "Ga", "Ga", "Ga", "O", "O", "O", "O", "O", "O", "O", "O", "O", "O", "O", "O", "O", "O", "O", "O", "Ga", "Ga", "Ga", "Ga", "Ga", "Ga", "Ga", "Ga", "O", "O", "O", "O", "O", "O", "O", "O", "Ga", "Ga", "Ga", "Ga", "Ga", "Ga", "O", "O", "Ga", "Ga", "O", "O", "O", "O", "O", "O", "O", "O", "Ga", "Mg", "O", "Ga", "O", "Mg", "Mg", "O", "Ca", "O", "Ca", "O", "Mg", "O", "Mg", "Ga", "Ca", "Ga", "Ca", "Mg", "Mg", "Mg", "Mg", "Mg", "Ca", "Ca", "Mg", "Mg", "Mg", "Ca", "Ca", "Mg", "Mg", "Mg", "Mg", "Mg", "Ca"], "cartesian_positions_angstrom": [[-5.919, -5.151, -16.159], [-5.863, -1.384, -15.925], [-3.221, -6.846, -16.129], [-2.832, -9.761, -15.886], [-4.768, -3.038, -16.064], [-2.821, -2.914, -15.681], [-5.262, -8.427, -15.891], [-1.667, -1.309, -15.446], [-7.927, -11.371, -15.308], [-6.332, -5.492, -13.885], [-2.706, -3.088, -13.693], [-1.565, -1.484, -13.389], [-7.51, -7.407, -13.593], [-4.6, -4.136, -13.378], [-7.585, -10.867, -13.099], [-4.352, -7.322, -13.142], [-3.02, -5.83, -13.142], [-1.622, -4.475, -13.042], [-4.577, -10.258, -13.033], [-3.07, -8.984, -12.965], [-6.261, -2.789, -12.876], [-5.909, -8.857, -12.849], [-1.599, -4.225, -11.109], [-4.525, -7.355, -11.074], [-4.525, -4.105, -11.046], [-7.562, -7.413, -11.07], [-1.651, -1.535, -11.076], [-4.519, -1.474, -11.044], [-7.568, -10.074, -10.951], [-6.076, -2.755, -10.976], [-4.515, -10.051, -10.961], [-2.978, -8.728, -10.86], [-6.056, -8.692, -10.861], [-3.088, -2.818, -10.712], [-4.533, -5.747, -10.088], [-1.522, -5.83, -10.065], [-4.576, -11.631, -9.977], [-7.595, -11.607, -9.9], [-6.064, -5.731, -9.082], [-3.031, -5.736, -9.049], [-6.105, -2.871, -9.016], [-3.068, -11.609, -8.968], [-3.016, -8.724, -8.949], [-6.063, -11.592, -8.939], [-6.053, -8.722, -8.951], [-3.05, -2.895, -8.866], [-4.536, -8.699, -7.88], [-7.572, -8.7, -7.876], [-4.616, -2.883, -7.866], [-1.497, -2.879, -7.851], [-6.067, -5.868, -7.065], [-3.032, -5.867, -7.062], [-0.012, -0.058, -7.004], [-7.583, -7.067, -7.065], [-3.04, -0.078, -6.998], [-4.548, -7.07, -7.058], [-4.578, -1.276, -7.011], [-1.516, -1.285, -6.974], [-4.574, -4.468, -6.93], [-1.506, -4.471, -6.924], [-7.595, -10.279, -6.91], [-4.551, -10.274, -6.9], [-3.037, -11.46, -5.06], [-6.079, -11.464, -5.065], [-6.074, -5.661, -5.086], [-3.036, -5.658, -5.092], [-3.038, -8.846, -4.931], [-6.076, -8.846, -4.931], [-6.076, -3.038, -4.931], [-3.038, -3.038, -4.931], [-7.596, -10.055, -4.864], [-4.557, -10.055, -4.864], [-4.557, -4.247, -4.864], [-1.519, -4.247, -4.864], [-6.076, -1.428, -4.054], [-3.038, -1.428, -4.054], [-6.076, -7.236, -4.054], [-3.038, -7.236, -4.054], [-4.557, -1.385, -3.02], [-1.519, -1.385, -3.02], [-4.557, -7.193, -3.02], [-7.596, -7.193, -3.02], [-7.596, -10.19, -2.931], [-4.557, -10.19, -2.931], [-4.557, -4.382, -2.931], [-1.519, -4.382, -2.931], [-6.076, -10.147, -1.897], [-3.038, -10.147, -1.897], [-3.038, -4.339, -1.897], [-6.076, -4.339, -1.897], [-4.557, -1.52, -1.087], [-1.519, -1.52, -1.087], [-4.557, -7.328, -1.087], [-7.596, -7.328, -1.087], [-3.038, -2.729, -1.02], [-6.076, -2.729, -1.02], [-3.038, -8.537, -1.02], [-6.076, -8.537, -1.02], [-3.038, -0.118, -0.913], [-6.076, -0.118, -0.913], [-3.038, -5.926, -0.913], [-6.076, -5.926, -0.913], [-4.557, -1.303, 0.913], [-1.519, -1.303, 0.913], [-4.557, -7.111, 0.913], [-7.596, -7.111, 0.913], [-7.596, -10.308, 1.02], [-4.557, -10.308, 1.02], [-4.557, -4.5, 1.02], [-1.519, -4.5, 1.02], [-6.076, -11.517, 1.087], [-3.038, -11.517, 1.087], [-3.038, -5.709, 1.087], [-6.076, -5.709, 1.087], [-4.557, -2.89, 1.897], [-1.519, -2.89, 1.897], [-4.557, -8.698, 1.897], [-7.596, -8.698, 1.897], [-3.038, -2.847, 2.931], [-6.076, -2.847, 2.931], [-3.038, -8.655, 2.931], [-6.076, -8.655, 2.931], [-3.038, -0.036, 3.02], [-6.076, -0.036, 3.02], [-3.038, -5.844, 3.02], [-6.076, -5.844, 3.02], [-4.557, -11.61, 4.054], [-7.596, -11.61, 4.054], [-1.519, -5.802, 4.054], [-4.557, -5.802, 4.054], [-3.038, -2.982, 4.864], [-6.076, -2.982, 4.864], [-3.038, -8.79, 4.864], [-6.076, -8.79, 4.864], [-1.519, -4.192, 4.931], [-4.557, -4.192, 4.931], [-7.596, -10.0, 4.931], [-4.557, -10.0, 4.931], [-1.515, -1.57, 5.069], [-4.559, -1.57, 5.069], [-7.596, -7.381, 5.066], [-4.559, -7.381, 5.066], [-3.036, -2.759, 6.897], [-6.074, -2.759, 6.906], [-6.08, -8.572, 6.91], [-3.04, -8.567, 6.907], [-6.08, -5.946, 7.007], [-3.037, -0.121, 7.007], [-3.041, -5.952, 7.01], [-6.075, -0.133, 7.042], [-4.551, -1.337, 7.021], [-1.524, -1.337, 7.022], [-4.565, -7.16, 7.019], [-7.596, -7.16, 7.021], [-3.033, -4.338, 7.863], [-6.072, -4.338, 7.876], [-3.04, -10.132, 7.904], [-6.076, -10.144, 7.913], [-1.519, -4.346, 8.949], [-4.548, -4.34, 8.95], [-1.531, -1.469, 8.966], [-4.533, -1.465, 8.968], [-4.574, -7.28, 8.972], [-7.598, -7.28, 8.977], [-4.556, -10.115, 8.985], [-7.599, -10.118, 8.987], [-6.07, -1.345, 9.917], [-3.05, -7.291, 9.952], [-6.084, -7.263, 9.986], [-3.032, -1.463, 10.004], [-1.533, -4.333, 10.86], [-4.514, -4.333, 10.862], [-6.068, -2.919, 10.939], [-3.02, -3.041, 11.0], [-4.538, -10.106, 10.944], [-7.627, -10.095, 10.937], [-6.078, -5.698, 10.987], [-6.062, -11.493, 10.999], [-3.053, -8.793, 11.044], [-3.048, -11.476, 11.024], [-3.062, -5.756, 11.074], [-6.087, -8.794, 11.062], [-1.284, -4.225, 12.806], [-4.722, -4.232, 12.825], [-6.016, -2.789, 12.865], [-3.068, -0.155, 12.954], [-7.605, -10.275, 12.98], [-2.819, -6.753, 12.95], [-4.539, -10.266, 13.017], [-6.013, -5.648, 13.026], [-6.033, -0.091, 13.08], [-4.635, -1.507, 13.274], [-6.08, -8.683, 13.387], [-1.39, -1.501, 13.517], [-3.031, -3.14, 13.643], [-4.628, -6.958, 13.68], [-2.995, -9.504, 14.254], [-9.102, -11.204, 15.235], [-1.112, -1.111, 15.462], [-1.472, -5.149, 15.761], [-4.456, -6.41, 15.853], [-7.544, -7.825, 16.12], [-4.443, 0.301, 16.602], [-5.85, -3.336, 17.354], [-2.778, -3.166, 17.294], [-7.282, -5.985, 18.244], [-5.912, -8.686, 18.311], [-2.915, -8.628, 18.376], [-1.377, -0.313, 19.015], [-4.218, -5.588, 19.65], [-4.358, -1.963, 19.76], [-7.508, -10.528, 20.338], [-7.49, -7.476, 20.812], [-1.23, -3.599, 20.786], [-4.412, -9.122, 21.532], [-2.889, -0.642, 22.202], [-5.995, -0.728, 22.716], [-4.207, -3.274, 22.583], [-2.673, -5.906, 23.122], [-5.667, -6.095, 22.589], [-7.452, -9.275, 24.391]]}, "structure_relaxed_in_r2scan": {"lattice_angstrom": [[-6.077, 0.0, 0.0], [-3.038, -11.616, 0.0], [-1.83, 2.2, 41.189]], "species": ["Ca", "Mg", "Ga", "Mg", "O", "Mg", "Ga", "O", "O", "O", "O", "Mg", "Ca", "Ca", "Ca", "Mg", "O", "Ga", "Ga", "O", "O", "O", "O", "O", "O", "O", "O", "O", "O", "Ga", "O", "Ga", "Ga", "Ga", "Ga", "Ga", "Ga", "Ga", "O", "O", "O", "O", "O", "O", "O", "O", "Ga", "Ga", "Ga", "Ga", "Ga", "Ga", "Ga", "O", "Ga", "O", "O", "O", "O", "O", "O", "O", "O", "O", "O", "O", "O", "O", "O", "O", "Ga", "Ga", "Ga", "Ga", "Ga", "Ga", "Ga", "Ga", "O", "O", "O", "O", "O", "O", "O", "O", "Ga", "Ga", "Ga", "Ga", "Ga", "Ga", "Ga", "Ga", "O", "O", "O", "O", "O", "O", "O", "O", "O", "O", "O", "O", "O", "O", "O", "O", "Ga", "Ga", "Ga", "Ga", "Ga", "Ga", "Ga", "Ga", "O", "O", "O", "O", "O", "O", "O", "O", "Ga", "Ga", "Ga", "Ga", "Ga", "Ga", "Ga", "Ga", "O", "O", "O", "O", "O", "O", "O", "O", "O", "O", "O", "O", "O", "O", "O", "O", "Ga", "Ga", "Ga", "Ga", "Ga", "Ga", "Ga", "Ga", "O", "O", "O", "O", "O", "O", "O", "O", "Ga", "Ga", "Ga", "Ga", "Ga", "Ga", "O", "O", "Ga", "Ga", "O", "O", "O", "O", "O", "O", "O", "O", "Ga", "Mg", "O", "Ga", "O", "Mg", "Mg", "O", "Ca", "O", "Ca", "O", "Mg", "O", "Mg", "Ga", "Ca", "Ga", "Ca", "Mg", "Mg", "Mg", "Mg", "Mg", "Ca", "Ca", "Mg", "Mg", "Mg", "Ca", "Ca", "Mg", "Mg", "Mg", "Mg", "Mg", "Ca"], "cartesian_positions_angstrom": [[-5.791, -5.378, -16.156], [-5.746, -1.5, -15.908], [-3.049, -7.052, -16.16], [-2.717, -9.968, -16.109], [-4.678, -3.211, -15.957], [-2.71, -2.981, -15.647], [-5.137, -8.482, -15.767], [-1.553, -1.394, -15.435], [-7.821, -11.475, -15.252], [-6.312, -5.487, -13.832], [-2.666, -3.065, -13.631], [-1.511, -1.465, -13.404], [-7.528, -7.385, -13.628], [-4.589, -4.082, -13.444], [-7.556, -10.709, -13.13], [-4.366, -7.258, -13.068], [-3.014, -5.785, -13.085], [-1.602, -4.468, -13.008], [-4.592, -10.066, -13.58], [-3.082, -8.915, -12.881], [-6.246, -2.791, -12.816], [-5.946, -8.824, -12.812], [-1.583, -4.229, -11.048], [-4.549, -7.323, -11.027], [-4.518, -4.104, -11.004], [-7.57, -7.438, -11.007], [-1.634, -1.543, -10.99], [-4.51, -1.505, -10.972], [-7.575, -10.094, -10.913], [-6.062, -2.761, -10.946], [-4.533, -9.984, -10.815], [-3.009, -8.764, -10.881], [-6.041, -8.727, -10.865], [-3.072, -2.824, -10.687], [-4.54, -5.735, -10.062], [-1.53, -5.856, -10.048], [-4.579, -11.59, -9.97], [-7.596, -11.618, -9.884], [-6.074, -5.728, -9.035], [-3.035, -5.736, -9.006], [-6.096, -2.878, -8.956], [-3.066, -11.629, -8.929], [-3.013, -8.698, -8.913], [-6.068, -11.607, -8.899], [-6.072, -8.698, -8.906], [-3.045, -2.9, -8.825], [-4.542, -8.697, -7.89], [-7.583, -8.691, -7.864], [-4.606, -2.878, -7.844], [-1.496, -2.875, -7.833], [-6.071, -5.875, -7.065], [-3.037, -5.876, -7.057], [-0.012, -0.063, -7.001], [-7.589, -7.071, -6.998], [-3.039, -0.081, -6.992], [-4.553, -7.08, -7.007], [-4.576, -1.285, -6.942], [-1.517, -1.292, -6.914], [-4.572, -4.469, -6.886], [-1.508, -4.469, -6.88], [-7.597, -10.277, -6.87], [-4.552, -10.273, -6.869], [-3.04, -11.452, -5.029], [-6.08, -11.455, -5.034], [-6.075, -5.653, -5.052], [-3.041, -5.651, -5.058], [-3.038, -8.846, -4.931], [-6.076, -8.846, -4.931], [-6.076, -3.038, -4.931], [-3.038, -3.038, -4.931], [-7.596, -10.055, -4.864], [-4.557, -10.055, -4.864], [-4.557, -4.247, -4.864], [-1.519, -4.247, -4.864], [-6.076, -1.428, -4.054], [-3.038, -1.428, -4.054], [-6.076, -7.236, -4.054], [-3.038, -7.236, -4.054], [-4.557, -1.385, -3.02], [-1.519, -1.385, -3.02], [-4.557, -7.193, -3.02], [-7.596, -7.193, -3.02], [-7.596, -10.19, -2.931], [-4.557, -10.19, -2.931], [-4.557, -4.382, -2.931], [-1.519, -4.382, -2.931], [-6.076, -10.147, -1.897], [-3.038, -10.147, -1.897], [-3.038, -4.339, -1.897], [-6.076, -4.339, -1.897], [-4.557, -1.52, -1.087], [-1.519, -1.52, -1.087], [-4.557, -7.328, -1.087], [-7.596, -7.328, -1.087], [-3.038, -2.729, -1.02], [-6.076, -2.729, -1.02], [-3.038, -8.537, -1.02], [-6.076, -8.537, -1.02], [-3.038, -0.118, -0.913], [-6.076, -0.118, -0.913], [-3.038, -5.926, -0.913], [-6.076, -5.926, -0.913], [-4.557, -1.303, 0.913], [-1.519, -1.303, 0.913], [-4.557, -7.111, 0.913], [-7.596, -7.111, 0.913], [-7.596, -10.308, 1.02], [-4.557, -10.308, 1.02], [-4.557, -4.5, 1.02], [-1.519, -4.5, 1.02], [-6.076, -11.517, 1.087], [-3.038, -11.517, 1.087], [-3.038, -5.709, 1.087], [-6.076, -5.709, 1.087], [-4.557, -2.89, 1.897], [-1.519, -2.89, 1.897], [-4.557, -8.698, 1.897], [-7.596, -8.698, 1.897], [-3.038, -2.847, 2.931], [-6.076, -2.847, 2.931], [-3.038, -8.655, 2.931], [-6.076, -8.655, 2.931], [-3.038, -0.036, 3.02], [-6.076, -0.036, 3.02], [-3.038, -5.844, 3.02], [-6.076, -5.844, 3.02], [-4.557, -11.61, 4.054], [-7.596, -11.61, 4.054], [-1.519, -5.802, 4.054], [-4.557, -5.802, 4.054], [-3.038, -2.982, 4.864], [-6.076, -2.982, 4.864], [-3.038, -8.79, 4.864], [-6.076, -8.79, 4.864], [-1.519, -4.192, 4.931], [-4.557, -4.192, 4.931], [-7.596, -10.0, 4.931], [-4.557, -10.0, 4.931], [-1.509, -1.579, 5.026], [-4.551, -1.579, 5.026], [-7.587, -7.39, 5.034], [-4.55, -7.39, 5.034], [-3.032, -2.758, 6.854], [-6.068, -2.752, 6.853], [-6.074, -8.578, 6.875], [-3.035, -8.575, 6.871], [-6.062, -5.954, 6.958], [-3.031, -0.115, 6.932], [-3.024, -5.949, 6.956], [-6.068, -0.117, 6.97], [-4.545, -1.329, 7.005], [-1.516, -1.328, 7.003], [-4.543, -7.165, 7.034], [-7.586, -7.165, 7.033], [-3.015, -4.345, 7.855], [-6.055, -4.341, 7.842], [-3.036, -10.137, 7.907], [-6.072, -10.158, 7.897], [-1.49, -4.32, 8.886], [-4.542, -4.313, 8.886], [-1.528, -1.447, 8.913], [-4.529, -1.441, 8.92], [-4.54, -7.298, 8.957], [-7.593, -7.306, 8.956], [-4.559, -10.138, 8.948], [-7.587, -10.146, 8.951], [-6.068, -1.366, 9.889], [-3.027, -7.27, 10.018], [-6.067, -7.29, 9.958], [-3.027, -1.468, 9.971], [-1.536, -4.369, 10.835], [-4.472, -4.37, 10.828], [-6.058, -2.936, 10.867], [-3.002, -3.027, 10.94], [-4.535, -10.118, 10.948], [-7.63, -10.117, 10.935], [-6.054, -5.729, 10.947], [-6.062, -11.503, 10.958], [-3.047, -8.853, 10.955], [-3.056, -11.506, 10.992], [-3.014, -5.654, 10.89], [-6.082, -8.811, 11.041], [-1.247, -4.203, 12.755], [-4.711, -4.249, 12.747], [-6.006, -2.805, 12.797], [-3.077, -0.201, 12.919], [-7.61, -10.315, 12.923], [-2.779, -6.726, 13.816], [-4.552, -10.282, 12.972], [-6.002, -5.649, 12.996], [-6.037, -0.132, 13.081], [-4.641, -1.548, 13.198], [-6.11, -8.703, 13.386], [-1.417, -1.511, 13.492], [-3.023, -3.206, 13.616], [-4.799, -6.932, 13.953], [-3.014, -9.543, 14.203], [-9.084, -11.27, 15.152], [-1.221, -1.075, 15.455], [-1.95, -5.262, 15.805], [-4.85, -6.461, 16.117], [-7.862, -7.943, 16.227], [-4.613, 0.27, 16.706], [-6.186, -3.414, 17.479], [-3.089, -3.144, 17.386], [-7.583, -6.026, 18.34], [-6.165, -8.779, 18.402], [-3.159, -8.696, 18.579], [-1.619, -0.393, 19.108], [-4.494, -5.649, 19.949], [-4.566, -2.067, 19.939], [-7.709, -10.625, 20.418], [-7.718, -7.448, 20.999], [-1.465, -3.71, 21.017], [-4.611, -9.201, 21.708], [-3.129, -0.646, 22.47], [-6.234, -0.782, 23.078], [-4.451, -3.379, 22.824], [-2.836, -5.974, 23.473], [-5.933, -6.171, 22.909], [-7.667, -9.229, 24.735]]}}], "notes_on_the_results": {"notes": ["in cells 1 and 2 one or more of the contact's atoms have at least four O neighbours, as in their oxide, which the mixed layer's thickness can miss; the barrier is that of this reacted interface", "at electron barriers under 0.31 eV the Fermi level is inside r²SCAN's own conduction band, whose electrons may hold the barrier up", "in all of its cells the two crystals have mixed, so the interface isn't abrupt: the barrier there is that of the mixed layer found, and not of the contact's own crystal and face, and the interface energy includes the heat of that reaction, as far as this thin cell and short search let it go", "the search could add or remove atoms at the chemical potentials given, as if from a reservoir, and the interface energy includes what that gained; had the two crystals been their only source, with pure elements left over, the same cells would give −2.67 J/m², or less if those elements reacted in turn", "the valence edge is the highest level on the k-mesh, without spin–orbit coupling, so the gap and the hole barrier may be a little over this method's converged values"]}, "run_times": ["structure search with the learned potential PET-MAD, 2 runs (221 to 226 atoms): 821 to 1,037 s each on 16 vCPUs (AMD EPYC).", "r²SCAN relaxation, 2 runs (221 to 226 atoms): 1,086 to 1,288 s each on 16 vCPUs (Intel Xeon).", "r²SCAN single point (226 atoms): 1,463 s on 16 vCPUs (Intel Xeon).", "r²SCAN single point (221 atoms): 278 s on 16 vCPUs (Intel Xeon)."]}